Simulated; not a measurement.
{"material": "GaN with Ca on 16.7% of the cation sites and Ti on 16.7% of the cation sites, as a (0001) film at -2% biaxial strain", "wanted": "its permittivity, stiffness and piezoelectric constants", "series": ["GaN with 8 X on cation sites and 8 Ti on cation sites, in a cell of 48 formula units, as a film at -2% strain: the element X changes", "GaN with n Ca on cation sites and n Ti on cation sites, in a cell of 48 formula units, as a film at -2% strain: the number n changes", "GaN with 8 Ca on cation sites and 8 Ti on cation sites, in a cell of 48 formula units, as a film: the strain changes", "GaN with 8 Ca on cation sites and 8 X on cation sites, in a cell of 48 formula units, as a film at -2% strain: the element X changes"], "method": "Plane-wave PAW DFT in our DFT code, at 0 K, in a neutral periodic cell of 48 formula units, Ga32Ca8Ti8N48, with a smooth cutoff centred at 570 eV (510 in HSE06). Structures were searched with the learned potential PET-MAD, and relaxed on the forces of r²SCAN+rVV10. The cations are in one fixed quasi-random arrangement. The film is a bulk cell with no surfaces, whose plane is held at this strain from the same composition's stress-free wurtzite phase (positive is tensile). Its height is free. Values in r²SCAN, PBEsol and LDA are each relaxed again in that functional, on its own lattice. Gaps are between the last filled and the first empty level on four k-points that include Γ, after a search for lower electronic states, and HSE06's are on the r²SCAN+rVV10 structures. Optical permittivities and Born charges are by perturbation theory, on k-points that our DFT code refines. The ions' harmonic response, the stiffness and the Berry phases are by finite differences on a shifted 2×2×2 k-mesh.", "definitions": "Permittivities are relative and at fixed strain, stiffnesses are at fixed field, and piezoelectric constants are the proper ones. All are those of one domain, with no part from moving walls, hopping defects or a change of phase. Axis 3 is c, from a cation to the anion that it bonds along c, and the tensors are averaged about it. d33f = e33/C33 and e31f = e31 − e33·C13/C33 are a clamped film's, kt² = e33²/(e33² + ε₀·ε33·C33), and the sound speed is the longitudinal one at open circuit. Stiffnesses are the slopes of the stress in the strained state, and C13 is that of σ3. The effective polar frequency is that at which one vibration with all the Born charges' strength would give the ions' part of the permittivity. The shifts are means along axis 3, for a field or a strain along it, and linearity is tested only there. Coordinations are Hoppe's effective ones.", "known_errors": ["Mean errors of r²SCAN+rVV10 against measurements at room temperature, with marks that were set beforehand: undoped wurtzites' stiffness, 5% on 15 values (mark 10%); undoped wurtzites' piezoelectric constants, 17% on 6 values (mark 20%); undoped wurtzites' static permittivity, 8% on 5 values (mark 15%); d33 in wurtzite alloys other than AlScN, 57% on 4 values (mark 30%), which misses; their gain in d33, 37% on 6 changes with doping (mark 50%); wurtzites' optical permittivity, 12% on 11 values (mark 10%) and 37% on 5 changes with doping (mark 50%), which misses.", "For GaN alone, the sizes were off by these amounts: static permittivity +0 to +1% (2 values); stiffness −2 to +5% (5 values); optical permittivity +1% (1 value).", "Most alloys' measured values are films' or resonators', and laboratories differ by up to about half, so that error may not all be the method's. Strained films, GaN's piezoelectric constants and hosts other than AlN, GaN and ZnO weren't checked against measurements.", "Against denser k-meshes, in three alloys, the semilocal permittivities, stiffnesses and e33 moved by 0.2% at most, and the shears' e by under 2%.", "In 8 polar cells VASP, along our DFT code's patterns of shifts, differed on average by 12.6% in the ions' part of ε33, 1.2% in e33 and 0.3% in C33.", "In 12 nitride alloys, the standard deviation between two or three quasi-random arrangements was 0 to 8% in e33, 1 to 12% in d33f and 0 to 5% in ε33."], "phases": {"wurtzite": {"static_permittivity_33": {"r²SCAN+rVV10": 13.24, "r²SCAN": 13.43, "PBEsol": 14.09, "LDA": 13.62}, "static_permittivity_11": {"r²SCAN+rVV10": 11.26, "r²SCAN": 11.31, "PBEsol": 11.99, "LDA": 11.69}, "optical_permittivity_33": {"r²SCAN+rVV10": 6.19, "r²SCAN": 6.17, "PBEsol": 6.79, "LDA": 6.72}, "optical_permittivity_11": {"r²SCAN+rVV10": 5.96, "r²SCAN": 5.94, "PBEsol": 6.53, "LDA": 6.46}, "e33_C_per_m2": {"r²SCAN+rVV10": 0.76, "r²SCAN": 0.66, "PBEsol": 0.73, "LDA": 0.84}, "e31_C_per_m2": {"r²SCAN+rVV10": -0.62, "r²SCAN": -0.61, "PBEsol": -0.61, "LDA": -0.63}, "e15_C_per_m2": {"r²SCAN+rVV10": -0.41, "r²SCAN": -0.38, "PBEsol": -0.4, "LDA": -0.42}, "d33f_pm_per_V": {"r²SCAN+rVV10": 2.76, "r²SCAN": 2.41, "PBEsol": 2.78, "LDA": 3.0}, "e31f_C_per_m2": {"r²SCAN+rVV10": -0.95, "r²SCAN": -0.88, "PBEsol": -0.92, "LDA": -1.01}, "thickness_coupling_kt2_percent": {"r²SCAN+rVV10": 1.8, "r²SCAN": 1.3, "PBEsol": 1.6, "LDA": 2.0}, "C33_GPa": {"r²SCAN+rVV10": 277, "r²SCAN": 274, "PBEsol": 263, "LDA": 280}, "C11_GPa": {"r²SCAN+rVV10": 277, "r²SCAN": 276, "PBEsol": 263, "LDA": 277}, "C12_GPa": {"r²SCAN+rVV10": 143, "r²SCAN": 139, "PBEsol": 136, "LDA": 146}, "C13_GPa": {"r²SCAN+rVV10": 119, "r²SCAN": 115, "PBEsol": 114, "LDA": 125}, "C44_GPa": {"r²SCAN+rVV10": 59, "r²SCAN": 60, "PBEsol": 56, "LDA": 58}, "sound_speed_along_c_km_per_s": {"r²SCAN+rVV10": 7.39, "r²SCAN": 7.36, "PBEsol": 7.2, "LDA": 7.34}, "gap_eV": {"r²SCAN+rVV10": 1.71, "r²SCAN": 1.72, "PBEsol": 1.44, "LDA": 1.4, "HSE06": 2.57}, "lattice_constants_A": {"r²SCAN+rVV10": [3.234, 5.339], "r²SCAN": [3.24, 5.351], "PBEsol": [3.234, 5.342], "LDA": [3.204, 5.293]}, "what_explains_them_in_r²SCAN+rVV10": {"c_over_a": 1.651, "mean_u": 0.3757, "least_and_most_buckling_of_a_column_A": [0.35, 0.79], "volume_per_cation_site_A3": 24.17, "density_g_per_cm3": 5.162, "by_element": {"Ga": {"coordination": 3.9, "bond_A": 1.941, "bader_charge_e": 1.64, "born_charge_11_33_e": [2.73, 2.84], "shift_against_N_pm_per_MV_per_cm": 0.31, "shift_against_N_pm_per_percent_of_strain": 0.55}, "Ca": {"coordination": 4.0, "bond_A": 2.258, "bader_charge_e": 1.44, "born_charge_11_33_e": [2.26, 2.34], "shift_against_N_pm_per_MV_per_cm": 0.36, "shift_against_N_pm_per_percent_of_strain": 2.31}, "Ti": {"coordination": 3.9, "bond_A": 1.914, "bader_charge_e": 2.01, "born_charge_11_33_e": [3.5, 3.67], "shift_against_N_pm_per_MV_per_cm": 0.29, "shift_against_N_pm_per_percent_of_strain": 1.16}, "N": {"coordination": 3.6, "bond_A": 1.948, "bader_charge_e": -1.67, "born_charge_11_33_e": [-2.78, -2.9]}}, "mean_stress_in_the_plane_GPa": -6.1, "effective_polar_frequency_11_33_per_cm": [525, 474], "ions'_part_of_the_permittivity_33": {"linear": 7.05, "between fields of ±1 MV/cm": 7.05}, "with_the_ions_clamped": {"e33_C_per_m2": -0.98, "C33_GPa": 388}, "ions'_part_of_e33_C_per_m2": {"linear": 1.74, "between strains of ±0.5%": 1.74}}}}, "changes": {"from": "GaN with Ca on 16.7% of the cation sites and Ti on 16.7% of the cation sites, as a (0001) film at 0% biaxial strain", "the wurtzite phase's static permittivity along c": {"r²SCAN+rVV10": -0.6, "r²SCAN": -0.67, "PBEsol": -0.68, "LDA": -0.61, "methods_agree_on_the_sign": "yes"}, "the wurtzite phase's e33, in C/m²": {"r²SCAN+rVV10": -0.4, "r²SCAN": -0.39, "PBEsol": -0.42, "LDA": -0.44, "methods_agree_on_the_sign": "yes"}, "the wurtzite phase's d33 with its plane clamped, in pm/V": {"r²SCAN+rVV10": -2.05, "r²SCAN": -1.96, "PBEsol": -2.28, "LDA": -2.3, "methods_agree_on_the_sign": "yes"}, "the wurtzite phase's thickness coupling kt², in %": {"r²SCAN+rVV10": -2.6, "r²SCAN": -2.2, "PBEsol": -2.7, "LDA": -3.1, "methods_agree_on_the_sign": "yes"}, "the wurtzite phase's C33, in GPa": {"r²SCAN+rVV10": 35, "r²SCAN": 34, "PBEsol": 35, "LDA": 39, "methods_agree_on_the_sign": "yes"}}, "r²SCAN+rVV10_structure_of_the_wurtzite_phase": {"cell_A": [[9.701, 0.0, 0.0], [0.0, 11.201, 0.0], [0.0, 0.0, 10.678]], "fractional_positions": {"Ga": "0.9955 0.0014 0.9961; 0.1697 0.2454 0.0012; 0.0023 0.1578 0.2474; 0.9963 0.0038 0.5017; 0.1646 0.2566 0.5042; 0.9996 0.1701 0.7474; 0.1649 0.4193 0.7425; 0.9870 0.6671 0.2591; 0.1588 0.9183 0.2534; 0.9968 0.4993 0.5093; 0.9934 0.6661 0.7409; 0.1561 0.9141 0.7459; 0.3322 0.1632 0.2544; 0.5050 0.4127 0.2585; 0.5055 0.2534 0.4965; 0.3296 0.4987 0.0158; 0.5039 0.7386 0.9988; 0.5094 0.9194 0.2599; 0.5124 0.7508 0.4975; 0.5099 0.9056 0.7439; 0.8384 0.2493 0.9921; 0.6700 0.1629 0.2561; 0.6705 0.0012 0.5031; 0.8371 0.2462 0.4994; 0.6699 0.1716 0.7390; 0.8367 0.4142 0.7429; 0.6658 0.4946 0.0012; 0.8301 0.9203 0.2602; 0.6762 0.4986 0.4992; 0.8319 0.7554 0.5064; 0.6725 0.6640 0.7414; 0.8377 0.9252 0.7453", "Ca": "0.1650 0.4058 0.2522; 0.3302 0.9903 0.0001; 0.3332 0.0000 0.4898; 0.3363 0.1603 0.7452; 0.5078 0.4228 0.7571; 0.3322 0.6936 0.7640; 0.6598 0.0100 0.9896; 0.8220 0.7536 0.9882", "Ti": "0.9988 0.4959 0.9932; 0.1530 0.7436 0.0110; 0.1564 0.7482 0.4928; 0.5046 0.2572 0.0112; 0.3362 0.6711 0.2409; 0.3324 0.5042 0.5017; 0.8332 0.4127 0.2464; 0.6689 0.6653 0.2555", "N": "0.9942 0.9943 0.1848; 0.1657 0.2214 0.1776; 0.0028 0.1677 0.4327; 0.1661 0.4279 0.4589; 0.0030 0.0081 0.6825; 0.1477 0.2614 0.6828; 0.0056 0.1688 0.9340; 0.1673 0.4162 0.9458; 0.9761 0.5093 0.1756; 0.1544 0.7461 0.1980; 0.9902 0.6608 0.4406; 0.1359 0.9014 0.4314; 0.9984 0.5015 0.6914; 0.1366 0.7572 0.6650; 0.0160 0.6486 0.9258; 0.1411 0.8910 0.9335; 0.3345 0.9917 0.2218; 0.5048 0.2484 0.1988; 0.3311 0.1977 0.4313; 0.5075 0.4244 0.4401; 0.3317 0.9648 0.7021; 0.5192 0.2470 0.6683; 0.3468 0.1882 0.9555; 0.4928 0.4193 0.9743; 0.3531 0.5109 0.2008; 0.5087 0.7495 0.1916; 0.3345 0.6724 0.4279; 0.5272 0.9056 0.4349; 0.3165 0.5067 0.6726; 0.5260 0.7482 0.6701; 0.3212 0.6665 0.9860; 0.5035 0.8835 0.9212; 0.6699 0.0016 0.2025; 0.8368 0.2505 0.1828; 0.6730 0.1677 0.4364; 0.8412 0.4127 0.4284; 0.6700 0.0032 0.6871; 0.8382 0.2512 0.6826; 0.6654 0.2027 0.9228; 0.8351 0.4178 0.9336; 0.6715 0.4979 0.1917; 0.8246 0.7514 0.2086; 0.6761 0.6627 0.4334; 0.8357 0.9188 0.4443; 0.6964 0.5085 0.6729; 0.8348 0.7558 0.6912; 0.6417 0.6416 0.9221; 0.8468 0.9338 0.9188"}}, "run_times": ["one phase's search with PET-MAD, and its r²SCAN+rVV10 relaxations in our DFT code, 2 runs (96 atoms): 151 to 298 s each on 8 vCPUs (AMD EPYC).", "one phase's r²SCAN+rVV10 relaxations in our DFT code as a clamped film, with starts and steps from PET-MAD (96 atoms): 162 s on 8 vCPUs (Intel Xeon).", "r²SCAN+rVV10 relaxations and responses to fields and strains, for 1 phase, in our DFT code (96 atoms): 131 s on one H100.", "the phases relaxed again in r²SCAN, in our DFT code, with steps from PET-MAD (96 atoms): 75 s on 8 vCPUs (AMD EPYC).", "r²SCAN relaxations and responses to fields and strains, for 1 phase, in our DFT code (96 atoms): 84 s on one H100.", "the phases relaxed again in PBEsol, in our DFT code, with steps from PET-MAD (96 atoms): 62 s on 8 vCPUs (AMD EPYC).", "PBEsol relaxations and responses to fields and strains, for 1 phase, in our DFT code (96 atoms): 72 s on one H100.", "the phases relaxed again in LDA, in our DFT code, with steps from PET-MAD (96 atoms): 75 s on 8 vCPUs (AMD EPYC).", "LDA relaxations and responses to fields and strains, for 1 phase, in our DFT code (96 atoms): 63 s on one H100.", "HSE06 single points in our DFT code, with a search for lower electronic states (96 atoms): 13 s on one H100."]}